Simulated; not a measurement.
{"formula": "ZrNi2Pd", "space_group": "P4/mmm", "property": "relaxed structure and formation energy", "method": {"name": "r²SCAN", "program": "dft", "known_error": "On alloys and other crystals with few anions or none in our tests, it missed measured formation enthalpies by 0.05 eV per atom and volumes by 1.5% on average. Its competing phases and elements may have used any of our builds. Put on one zero, their energies agreed within 0.13 meV per atom in nine of ten, but about one magnetic run in fifty ended in another state."}, "notes": ["A learned potential took the relaxation's first steps, and DFT finished it. No distortion of lower symmetry was looked for, except any that an order of spins or orbitals brings, so the crystal may be unstable against one.", "The hull is built from a list of measured and predicted phases of these elements, in the same method. Most of those were relaxed by a learned potential and then loosely by DFT, which in a few left the potential's cell as it was.", "In our tests the cohesive energies of 22 transition metals missed by 0.4 eV per atom on average, and a compound carries its elements' errors in proportion.", "The states at the Fermi level are averaged over about 0.1 eV.", "The formation energy is relative to ω-Zr (lower in r²SCAN than its usual form), ferromagnetic fcc Ni and fcc Pd (ferromagnetic in r²SCAN, unlike the real metal; the moments lower that metal by about 10 meV per Pd atom).", "Our list of phases has no other structure of this formula, so none was compared."], "structure": {"cell": {"a": 3.87, "c": 3.725}, "sites": [["Zr", "1a", 0, 0, 0], ["Ni", "2e", 0, 0.5, 0.5], ["Pd", "1c", 0.5, 0.5, 0]], "relaxed_in": "r²SCAN", "before_relaxation": {"source": "a calculated one from the Alexandria database", "space_group": "P4/mmm", "cell": {"a": 3.918, "c": 3.753}, "sites": [["Zr", "1a", 0, 0, 0], ["Ni", "2e", 0, 0.5, 0.5], ["Pd", "1c", 0.5, 0.5, 0]]}}, "values": {"formation_energy_eV_per_atom": -0.502, "energy_above_hull_meV_per_atom": 74, "cohesive_energy_eV_per_atom": 5.28, "band_gap_eV": 0.0, "states_at_fermi_level_per_eV_per_atom": 0.36, "unenhanced_sommerfeld_coefficient_mJ_per_K2_per_mol_of_atoms": 0.84, "density_g_per_cm3": 9.38, "volume_Å3_per_atom": 13.94, "magnetic_order": "none", "dimensions_of_bonding": 3, "is_polar": false, "nearest_neighbours_Å": {"Ni–Pd": 2.69, "Zr–Ni": 2.69}, "neighbours": {"Zr": "8 Ni at 2.69 Å and 4 Pd at 2.74 Å [cuboctahedron]", "Ni": "4 Zr at 2.69 Å, 4 Pd at 2.69 Å and 4 Ni at 2.74 Å [cuboctahedron]", "Pd": "8 Ni at 2.69 Å and 4 Zr at 2.74 Å [cuboctahedron]"}, "shortest_distances_of_other_pairs_Å": {"Zr–Zr": 3.72, "Pd–Pd": 3.72}, "lowest_mixture_of_other_formulas": [{"formula": "ZrNi3", "space_group": "P6_3/mmc", "share_of_atoms": 0.667, "formation_energy_eV_per_atom": -0.441, "structure_is_from": "the Materials Project"}, {"formula": "ZrPd3", "space_group": "P6_3/mmc", "share_of_atoms": 0.333, "formation_energy_eV_per_atom": -0.847, "structure_is_from": "the Materials Project"}], "energy_above_that_mixture_meV_per_atom": 74}, "notes_on_the_results": {"notes": ["No lower state came from starting with parallel spins."]}, "run_times": {"relaxation_and_ground_state": ["The learned potential PET-OMat, first guess at the structure, which DFT may not use (4 atoms): 9 s on 4 vCPUs (AMD EPYC).", "r²SCAN single point, 4 runs (4 atoms): from 4 s (150 k-points, spin-polarised) to 7 s (588 k-points, spin-polarised, light settings) on 4 vCPUs, summing to 22 s.", "r²SCAN relaxation (4 atoms, 640 k-points, 5 steps): 12 s on 4 vCPUs (AMD EPYC).", "r²SCAN relaxation (4 atoms, 3,718 k-points, 6 steps): 10 s on 16 vCPUs (AMD EPYC).", "r²SCAN single point with band energies (4 atoms, 768 k-points, bands at 322 k-points): 6 s on 4 vCPUs (AMD EPYC).", "Together these used 5.9 vCPU-minutes."]}}